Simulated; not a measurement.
{"formula": "Ba4AlSbO8", "space_group": "Cmmm", "property": "lattice thermal conductivity", "of": {"temperature_K": 300}, "method": {"name": "the phonons' Boltzmann equation with three-phonon, four-phonon and isotope scattering, and wave-like tunnelling between branches, on forces from r²SCAN", "program": "The DFT code, phono3py 4.13 and FourPhonon 1.3, with our own scripts for the force constants", "known_error": "In our test of r²SCAN near 300 K on 44 crystals that are bonded in three dimensions, it lay typically 13% above single crystals' measured values and 50% above polycrystals', and one in ten was off by a factor of 2."}, "notes": ["The crystal is taken as perfectly ordered, and any mixing of its elements on one kind of site, as in a solid solution, would usually lower the conductivity, and greatly if their masses differ widely.", "The conductivity is a mean over directions, for the perfect lattice as it is at 0 K, whether or not that survives to this temperature.", "The force constants were fitted to the forces in 100 randomly displaced supercells, with Born charges found by perturbation theory with r²SCAN.", "The strongest bonds set the cubic forces' share, which says little of a loosely held atom.", "The carriers' medians are weighted by the heat that each mode carries, and that of the free path needn't be the product of the other two. These medians follow whichever modes still carry the heat, so more scattering can raise them.", "Branches are counted from the lowest at each wavevector.", "The phonons' mesh has 486 wavevectors, and a listed mode's share of the heat is that of all its equivalent wavevectors together. The modes nearest Γ also stand for the longer waves that the mesh misses, so their shares, and those of the lowest frequencies, depend on the mesh.", "Tunnelling between branches is in the conductivity, and is left out of the shares of the heat and of the medians.", "An element's sites are numbered in the order in which the structure lists them.", "Wavevectors q are in the reciprocal axes of the conventional cell. After ≡ comes the shortest equivalent one.", "The values leave out spin–orbit coupling.", "The remaining notes are on the crystal's structure and ground state.", "The gap in r²SCAN is typically 20 to 30% too narrow, by our tests."], "structure": {"cell": {"a": 5.702, "b": 13.236, "c": 5.696}, "sites": [["Ba", "4i", 0, 0.3521, 0], ["Ba", "4j", 0, 0.1441, 0.5], ["Al", "2a", 0, 0, 0], ["Sb", "2c", 0.5, 0, 0.5], ["O", "4i", 0, 0.1434, 0], ["O", "4j", 0, 0.3487, 0.5], ["O", "8o", 0.2512, 0, 0.2513]], "relaxed_in": "r²SCAN", "starting_structure": "a calculated one, made by putting other elements into a structure from the Materials Project or the Crystallography Open Database and relaxing it with the learned potential PET-OMat"}, "values": {"conductivity_W_per_m_K": 4.9, "conductivity_by_axis_W_per_m_K": {"a": 5.3, "b": 4.1, "c": 5.2}, "isotopically_pure_conductivity_W_per_m_K": 4.9, "conductivity_in_100_nm_grains_W_per_m_K": 3.2, "conductivity_by_axis_within_one_100_nm_grain_W_per_m_K": {"a": 3.7, "b": 2.4, "c": 3.6}, "frequency_below_which_heat_is_carried_in_100_nm_grains_cm-1": {"50%": 68, "90%": 336}, "percent_of_heat_by_the_lowest_three_branches_in_100_nm_grains": 63, "lattice_thermal_diffusivity_mm2_per_s": 2.2, "isochoric_heat_capacity_MJ_per_m3_K": 2.24, "heat_carriers": {"median_free_path_nm": 50, "median_speed_km_per_s": 2.6, "median_lifetime_ps": 13, "percent_of_heat_capacity_that_carries_half_the_heat": 0.66}, "frequency_below_which_heat_is_carried_cm-1": {"50%": 53, "90%": 245}, "percent_of_heat_by_frequency_cm-1": {"0 to 50": 44, "50 to 100": 35, "100 to 150": 8, "150 to 200": 2, "200 to 250": 2, "250 to 300": 2, "300 to 350": 2, "350 to 400": 2, "over 400": 4}, "percent_of_heat_by_branch": {"1": 25, "2": 27, "3": 24, "4": 1, "5": 2, "6": 1, "7 to 42": 20}, "modes_that_carry_the_most_heat": [{"branch": 1, "at": "q = (0, 1/3, 0)", "equivalent_wavevectors": 2, "frequency_cm-1": 21, "speed_km_per_s": 2.4, "lifetime_ps": 140, "percent_of_heat": 3.1}, {"branch": 3, "at": "q = (1/9, 1/3, 0)", "equivalent_wavevectors": 4, "frequency_cm-1": 53, "speed_km_per_s": 4.6, "lifetime_ps": 24, "percent_of_heat": 3.0}, {"branch": 2, "at": "q = (1/9, 1/3, 1/9)", "equivalent_wavevectors": 8, "frequency_cm-1": 39, "speed_km_per_s": 3.0, "lifetime_ps": 32, "percent_of_heat": 3.0}, {"branch": 2, "at": "q = (0, 1/3, 0)", "equivalent_wavevectors": 2, "frequency_cm-1": 21, "speed_km_per_s": 2.4, "lifetime_ps": 130, "percent_of_heat": 3.0}, {"branch": 1, "at": "q = (1/9, 0, 0)", "equivalent_wavevectors": 2, "frequency_cm-1": 17, "speed_km_per_s": 2.6, "lifetime_ps": 150, "percent_of_heat": 3.0}, {"branch": 1, "at": "q = (1/9, 0, 1/9)", "equivalent_wavevectors": 4, "frequency_cm-1": 24, "speed_km_per_s": 2.9, "lifetime_ps": 71, "percent_of_heat": 3.0}, {"branch": 3, "at": "q = (0, 1/3, 1/9)", "equivalent_wavevectors": 4, "frequency_cm-1": 53, "speed_km_per_s": 4.6, "lifetime_ps": 22, "percent_of_heat": 2.9}, {"branch": 3, "at": "q = (1/9, 1/3, 1/9)", "equivalent_wavevectors": 8, "frequency_cm-1": 61, "speed_km_per_s": 4.5, "lifetime_ps": 13, "percent_of_heat": 2.7}], "heat_capacity_weighted_anharmonic_linewidth_percent_of_frequency": 2.5, "cubic_forces_at_classical_thermal_displacements_percent_of_harmonic": 15, "four_phonon_percent_of_heat_carrying_phonons_scattering": 7, "tunnelling_percent_of_conductivity": 7}, "ground_state": {"method": "r²SCAN", "program": "dft", "energy_above_hull_meV_per_atom": 0, "magnetic_order": "none"}, "notes_on_the_results": {"notes": ["The conductivity would be 7% higher without four-phonon scattering, and unchanged in the relaxation-time approximation.", "Our own correction for the longest sound waves, which phono3py's mesh samples poorly, gives 15% of the conductivity.", "The grains' walls are taken to scatter every phonon. The conductivity in grains includes 0.36 W/(m K) of tunnelling, which was calculated again with the walls' scattering added to the modes' widths. The values by axis within one grain include tunnelling.", "Tunnelling isn't calculated again for the mean values without four-phonon scattering and with one isotope of each element, but is held at 0.35 W/(m K).", "By the fitted force constants, the lowest optical mode at Γ is 88 cm⁻¹, moving the atoms mostly along a, with 85% of its kinetic energy on Ba (60% on Ba1 and 25% on Ba2); and the lowest mode of the waves that double the cell, at the zone-boundary point q = (1, 0, 0) ≡ (0, 1, 0), is 48 cm⁻¹, moving the atoms mostly along a, with 61% of its kinetic energy on Ba (35% on Ba2 and 25% on Ba1), 19% on Sb and 18% on O. A mode can be low because its atoms are heavy, so these shares needn't show which atom is held most loosely.", "A separate calculation of its harmonic spectrum, by frozen waves, found no imaginary mode at its own wavevectors."]}, "run_times": {"this_property": ["Drawing of randomly displaced supercells: 2 s on 4 vCPUs (Intel Xeon).", "r²SCAN single point, 74 runs: from 8 s (56 atoms, 6 k-points) to 16 s (70 atoms, 6 k-points) on 16 vCPUs (AMD EPYC), summing to 14 min.", "r²SCAN single point, 30 runs: from 11 s (42 atoms, 4 k-points) to 24 s (70 atoms, 3 k-points) on 4 vCPUs (AMD EPYC), summing to 8.4 min.", "r²SCAN DFPT permittivity and Born charges with their ground state (14 atoms, 48 k-points, further k-points of its own for the field's response): 9 s on 16 vCPUs (AMD EPYC).", "phono3py and FourPhonon, phonon Boltzmann transport with three-phonon scattering and randomly sampled four-phonon processes, after a fit of force constants to given forces (14 atoms, 486 three-phonon q-points): 3.3 min on 16 vCPUs (AMD EPYC).", "Together these used 5.2 vCPU-hours."]}}